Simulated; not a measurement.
{"formula": "FeNiIr2", "space_group": "I-4m2", "property": "Bader charges", "method": {"name": "r²SCAN, with Bader's analysis of the density", "program": "our DFT code", "known_error": "In our tests on over 100 crystals, our DFT code's and VASP's mean charges of an element differed by 0.01 e in the median, and by about 0.3 e at most, in perchlorates, where our DFT code's match a calculation with all the electrons."}, "notes": ["A Bader charge is not an oxidation state: in a salt it's usually smaller, and in an alloy it also counts how the atoms share the space.", "Our own script averages the atoms' charges, and gives any maximum of the density on a bond between two like atoms of a non-metal or metalloid to those atoms.", "Electrons between the atoms, as in an electride, count as an atom's unless the density has a maximum there.", "The values leave out spin–orbit coupling.", "The remaining notes are on the crystal's structure and ground state.", "r²SCAN puts the magnetic metals Cr, Fe and Co too low in energy beside many of their compounds, so one that has been made can seem unstable, most of all where that element is among its competing phases.", "r²SCAN can give a metal moments that are too large, or that the real one lacks, and can choose the wrong order."], "values": {"mean_charges_e": {"Fe": 0.77, "Ni": 0.17, "Ir": -0.47}, "mean_basin_volumes_Å3": {"Fe": 9.4, "Ni": 10.1, "Ir": 16.0}}, "structure": {"cell": {"a": 3.7, "c": 7.529}, "sites": [["Fe", "2a", 0, 0, 0], ["Ni", "2c", 0, 0.5, 0.25], ["Ir", "2b", 0, 0, 0.5], ["Ir", "2d", 0, 0.5, 0.75]], "relaxed_in": "r²SCAN", "starting_structure": "a calculated one from the Alexandria database"}, "ground_state": {"method": "r²SCAN", "program": "our DFT code", "energy_above_hull_meV_per_atom": 52, "magnetic_order": "ferromagnetic"}, "run_times": {"this_property": ["Our DFT code, r²SCAN single point with Bader charges (4 atoms, 4,800 k-points, spin-polarised): 1.8 min on 4 vCPUs (AMD EPYC)."]}}